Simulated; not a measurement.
{"formula": "Mg2Rh5ZnSi2", "space_group": "P4/mbm", "property": "plasma frequency and Fermi velocity", "method": {"name": "r²SCAN", "program": "The DFT code and BoltzTraP2 26.3.1", "known_error": "In our tests on 28 metals, its plasma frequencies missed the measured ones by 13% in the median and were mostly too high, most of all in the magnets Fe and FeSn, at 1.7 and 2.6 times the measured."}, "notes": ["BoltzTraP2 interpolated the bands from 504 irreducible k-points. The sums over the Fermi surface are at 300 K, without spin–orbit coupling. The plasma frequency is Drude's, unscreened. All electrons are taken to have one mean free path λ, which isn't calculated. Correlations that make electrons heavier are left out."], "values": {"plasma_frequency_eV": 2.84, "rms_fermi_velocity_1e5_m_per_s": 4.15, "resistivity_times_mean_free_path_1e-16_ohm_m2": 29.2, "lowest_plasma_frequency_eV": 2.11, "highest_plasma_frequency_eV": 3.91, "resistivity_times_mean_free_path_along_best_axis_1e-16_ohm_m2": 15.7, "resistivity_times_mean_free_path_along_worst_axis_1e-16_ohm_m2": 50.9}, "structure": {"cell": {"a": 9.597, "c": 3.142}, "sites": [["Mg", "4g", 0.1708, 0.6708, 0], ["Rh", "2c", 0, 0.5, 0.5], ["Rh", "8j", 0.072, 0.2031, 0.5], ["Zn", "2a", 0, 0, 0], ["Si", "4g", 0.3683, 0.8683, 0]], "relaxed_in": "r²SCAN", "starting_structure": "a calculated one from the Alexandria database"}, "ground_state": {"method": "r²SCAN", "program": "dft", "energy_above_hull_meV_per_atom": 24, "magnetic_order": "none"}, "notes_on_the_results": {"notes": ["The plasma frequency is 2.11 eV in the ab plane and 3.91 along c, with a root mean square of 2.84. On their own k-mesh, these sums have 0.26 states per eV and atom at the Fermi level.", "The resistivity times λ is 50.9 × 10⁻¹⁶ Ω m² in the ab plane and 15.7 along c, with a harmonic mean of 29.2."]}, "run_times": {"this_property": ["r²SCAN single point with band energies, 7 runs (20 atoms, 144 k-points): from 10 s (bands at 90 k-points) to 28 s (bands at 504 k-points) on 16 vCPUs (AMD EPYC), summing to 2.2 min.", "BoltzTraP2, band interpolation and Boltzmann transport, 4 runs (20 atoms, 13 bands): from 3 s (42 irreducible k-points) to 5 s (504 irreducible k-points) on 4 vCPUs (Intel Xeon), summing to 16 s.", "Together these used 37 vCPU-minutes."]}}